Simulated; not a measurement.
{"formula": "Ba3Rh2RuO9", "space_group": "R3m", "property": "band gap and magnetic moments under pressure", "method": {"name": "r²SCAN, from cells of slightly less and more volume with the shape and atoms relaxed, at 0 K", "program": "dft", "known_error": "In our tests of r²SCAN on nine mostly stiff crystals without moments, the gap's dE/d ln V was on average 1.0 eV from the measured one and its dE/dP 7 meV per GPa, though a soft crystal's error per GPa can be many times that, and those tests say nothing of a magnet's slopes."}, "notes": ["The remaining notes are on the crystal's structure and ground state.", "r²SCAN can choose the wrong magnetic order, or give one to a crystal that really has none."], "caution": "The crystal's structure or ground state is in some doubt; see the notes after the results.", "structure": {"cell": {"a": 5.762, "c": 21.682}, "sites": [["Ba", "3a", 0, 0, 0], ["Ba", "3a", 0, 0, 0.2146], ["Ba", "3a", 0, 0, 0.4362], ["Rh", "3a", 0, 0, 0.7189], ["Rh", "3a", 0, 0, 0.835], ["Ru", "3a", 0, 0, 0.6018], ["O", "9b", 0.1567, 0.8433, 0.7776], ["O", "9b", 0.1636, 0.8364, 0.5535], ["O", "9b", 0.1779, 0.8221, 0.3258]], "relaxed_in": "r²SCAN", "starting_structure": "a guess, made by putting other elements into another crystal's structure, and relaxing or resizing it with learned potentials"}, "values": {"gap_slope_with_pressure_meV_per_GPa": -15.0, "gap_slope_with_log_volume_eV": 1.61, "least_direct_gap_slope_with_log_volume_eV": 2.75, "log_moment_slope_with_log_volume": 2.31, "hydrostatic_bulk_modulus_GPa": 107}, "ground_state": {"method": "r²SCAN", "program": "dft", "energy_above_hull_meV_per_atom": 0, "band_gap_eV": 0.09, "magnetic_order": "ferromagnetic", "kind_of_order_is_decided_in_this_method": false}, "notes_on_the_results": {"notes": ["With 1% less and more volume (steps of 0.01 in ln V), and the shape and atoms relaxed, in the same magnetic order, the pressure changes by +1.10 and −1.04 GPa, which is a bulk modulus of 107 GPa. Each 1% of volume changes a by 0.32% and c by 0.36%.", "The r²SCAN gap changes by −17 meV when squeezed and by +16 meV when stretched, so dE/d ln V is 1.61 eV and dE/dP is −15.0 meV per GPa.", "The least direct gap changes by −28 meV when squeezed and by +27 meV when stretched, so its dE/d ln V is 2.75 eV and its dE/dP is −25.7 meV per GPa.", "The integral of the spin density's size, which is 0.22 μB per atom, changes by −2.43% when squeezed and by +2.19% when stretched, so d ln m/d ln V is 2.31. The net moment doesn't change.", "The remaining notes are on the crystal's structure and ground state.", "The magnetic order is undecided, since the lowest states are too close to rank with confidence.", "The Ru ions lie on a symmetry axis and, by a rough count from the net moment, may have their d level partly filled, and no run started from a Jahn–Teller distortion that alternates from ion to ion. So r²SCAN could have missed a gap that needs such a distortion, or an order of the orbitals or charges.", "Without a U, the gap in r²SCAN of a compound with moments on an open d shell can be several times too narrow.", "The ground state leaves out spin–orbit coupling, which is strong on Ru, and can change or remove the moments, and with them the order and any gap."]}, "run_times": {"this_property": ["r²SCAN relaxation in a fixed cell, 5 runs (15 atoms, 500 k-points, spin-polarised): from 48 s (3 steps) to 1.9 min (5 steps) on 16 vCPUs, summing to 6.3 min.", "r²SCAN single point with band energies, 3 runs (15 atoms, 500 k-points, spin-polarised): from 38 s (bands at 93 k-points) to 55 s (bands at 154 k-points) on 16 vCPUs (AMD EPYC), summing to 2.5 min.", "Together these used 2.3 vCPU-hours."]}}